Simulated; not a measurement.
{"formula": "BaGa(PO4)2", "space_group": "P-3", "property": "magnetic ordering temperature, exchange couplings and magnons", "method": {"name": "r²SCAN linear response, with a classical Monte Carlo", "program": "The DFT code and UppASD 6.0.2"}, "notes": ["These values belong to the calculated collinear order, which may well not be the real one, and another order would have others.", "The spins are turned slightly, with all the electrons free to relax, and the energy is mapped on E = −Σ J e·e over pairs of unit vectors, so a positive J favours parallel spins.", "The Curie–Weiss temperature is much rougher than an ordering temperature, and can have the wrong sign where couplings compete.", "A coupling's neighbours are the number of such pairs that an atom of its first site has, on average.", "An element's sites are numbered as they come in the structure.", "The remaining notes are on the crystal's structure and ground state.", "r²SCAN can give a metal moments that are too large, or that the real one lacks, and can choose the wrong order."], "caution": "Some of these results are doubtful; see the notes after them.", "values": {"curie_temperature_K": 115, "mean_field_temperature_K": 150, "curie_weiss_temperature_K": 150, "model_keeps_the_order": true, "magnon_bandwidth_meV": 290, "spin_wave_stiffness_meV_Å2": 551, "exchange_stiffness_pJ_per_m": 1.4, "mean_spins_with_what_they_induce_μB": {"O1": 0.5}, "chief_couplings": [{"pair": "O1–O1", "distance_Å": 3.07, "neighbours": 3, "J_meV": 6.1}, {"pair": "O1–O1", "distance_Å": 4.97, "neighbours": 6, "J_meV": 0.54}, {"pair": "O1–O1", "distance_Å": 6.96, "neighbours": 3, "J_meV": 4.74}, {"pair": "O1–O1", "distance_Å": 7.43, "neighbours": 2, "J_meV": -0.87}, {"pair": "O1–O1", "distance_Å": 8.55, "neighbours": 3, "J_meV": 1.42}, {"pair": "O1–O1", "distance_Å": 8.94, "neighbours": 6, "J_meV": 0.22}, {"pair": "O1–O1", "distance_Å": 8.94, "neighbours": 6, "J_meV": 0.0}]}, "structure": {"cell": {"a": 4.971, "c": 7.429}, "sites": [["Ba", "1a", 0, 0, 0], ["Ga", "1b", 0, 0, 0.5], ["P", "2d", "1/3", "2/3", 0.2809], ["O", "2d", "1/3", "2/3", 0.0733], ["O", "6g", 0.0808, 0.3425, 0.3403]], "relaxed_in": "r²SCAN", "starting_structure": "a calculated one from the Alexandria database"}, "ground_state": {"method": "r²SCAN", "program": "dft", "energy_above_hull_meV_per_atom": 84, "magnetic_order": "ferromagnetic"}, "notes_on_the_results": {"notes": ["No d or f shell in it has a moment of over 0.25 μB, so the model takes the atoms with the largest moments for its spins. Such moments needn't act as rigid spins, so its temperatures may be far off.", "An oxide or a halide without a gap is often a false metal, whose couplings can be far from the real crystal's.", "In this calculation it is a metal.", "All of one atom's couplings add up to: O1 +38.8 meV. The model fades them out between 12 and 24 Å, and each sum is of the faded ones, though the chief couplings are given whole.", "In the model this order is stable against every small turn, so no spiral, canting or other order lies lower.", "Moments this small change their size as they turn, which the model leaves out, so the temperatures may be wrong by a factor of two or more.", "The magnons are from linear spin-wave theory without anisotropy. Their stiffness is the geometric mean of three principal values that run from 440 to 850 meV Å². The higher magnons would be broadened by the electrons' spin flips. The model holds these small moments at a fixed size, so its magnons may be far off.", "The response is on a k-mesh of 648 points, with a smearing of 0.1 eV.", "A metal's distant couplings converge slowly. In our test on 142 metals of up to 16 atoms, by the force theorem, a k-mesh 1.5 times as fine, with the couplings faded out by 36 Å, changed the mean-field temperature by a median 1%. It changed those stiffnesses and magnon speeds that we would give as values by a median 3%, and one in ten by over 14%, and it reversed the order's stability against small turns in 9 of the metals.", "The remaining notes are on the crystal's structure and ground state.", "The ground state's Fermi level lies about 0.3 eV below a gap of about 5.9 eV, with 1 hole between them for every 12 atoms. The crystal's carriers and moments are those of holes in its anions' p bands. A functional without exact exchange spreads such holes too far, and so can a hybrid on the same symmetric structure. A real crystal would probably trap them, on single anions or in bonds between two, and not be a magnetic metal."]}, "run_times": {"this_property": ["r²SCAN single point (12 atoms, 150 k-points, spin-polarised, light settings): 7 s on 4 vCPUs (AMD EPYC).", "r²SCAN single point with exchange couplings (12 atoms, 648 k-points, spin-polarised): 8.0 min on 8 vCPUs (Intel Xeon).", "UppASD, classical Heisenberg Monte Carlo temperature scan with the model's ground state and spin waves (2 spins and 750 couplings per cell, supercells of some thousands of spins): 3.2 min on 2 vCPUs (AMD EPYC).", "Together these used 71 vCPU-minutes."]}}